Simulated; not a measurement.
{"material": "amorphous Nb₂O₅", "defect": "interstitial Cu", "method": "These results are calculated by density functional theory, in the hybrid HSE06 unless a key names another functional. The film is modelled by 6 periodic cells, with no surface, which were chosen from 8 for a low energy and a wide gap. First the learned potential PET-MAD-S 1.6 quenched them from the melt at about 60 K/ps, with springs to keep hot anions from pairing. r²SCAN then aged each by keeping whichever of over 100 local disturbances lowered it, and r²SCAN+rVV10 relaxed it to zero stress. Plain r²SCAN then relaxed its atoms once more. Each site is a random hollow of a cell. The film only relaxes about the defect, and isn't melted or annealed with it, so an impurity that was there during growth may be bonded otherwise. The search can move the defect by a bond or more, and to another place at each charge. Our plane-wave PAW DFT code relaxed each charge at fixed volume and spin, first in r²SCAN (500 eV) from distorted starts and from the neighbouring charges' structures, and then in HSE06 (450 eV) from the best of those, at Γ. Spin–orbit coupling and zero-point motion are left out. Charged cells have Kumagai and Oba's correction, and vertical levels that of Gake et al., both in our own code, with the film's dielectric constants from perturbation theory in r²SCAN, at Γ in one to three of its cells.", "known_error": "In our tests, mostly on vacancies, H and main-group guests in oxides and nitrides, a site's thermodynamic level in HSE06 moved by 0.05 eV in VASP at the same structures (root mean square), by 0.2 in a cell four times as large, and by 0.2 with 60% more starts, which moved a mean of six sites by 0.1. Most hardly moved, and a few by 1 eV or more. Those starts moved HSE06's vertical levels by 0.4 eV, and formation energies in both HSE06 and r²SCAN by 0.2, apart from two sites in Si₃N₄. Where we compared them, HSE06's gaps of such cells lay from about 1.5 eV under measured ones (SiO₂ and AlN) to about 1 over (Nb₂O₅), so whether a level near an edge is in a real film's gap isn't settled.", "check_against_measurements": "In HSE06, eleven vertical levels in amorphous oxides were 0.9 eV from measured absorption, photoemission and detrapping energies (root mean square), which misses our bar of 0.6, though an absorption also has the attraction that these leave out. The error in a change was 1.2 eV, against 2.1 for predicting none. HSE06's thermodynamic levels in two silicate glasses failed against redox potentials in melts: under 80% of pairs were in order, and changes were worse than predicting none. A melt compensates each charge and these cells don't, and the errors follow the defect's charge, by about 1 eV for each unit.", "warnings": ["Some of these results are doubtful; see the notes after them."], "definitions": "A level is the Fermi level at which two relaxed charges are equal in energy, whatever barrier lies between them. A vertical level keeps the atoms of its first charge, and has no attraction between electron and hole. Each method's edges are its own highest filled and lowest empty levels of the same cell with nothing added. They can be tail states, and they and the film's own traps can lie on the miscoordinated atoms that a fast quench leaves. U is the level at which a charge gains an electron less that at which it loses one. It is given only at sites where every carrier is on or beside the defect, and the spin on the Cu changes in both steps with no bond between anions made or broken, so its mean needn't be the difference of the mean levels. A carrier counts as spread if under about half of it lies in a sphere of 15 atoms' volume. So small a cell can't hold a shallow, hydrogen-like state. A state with no unpaired electron is spin-restricted. Each method has its own state of each charge, which is the lowest that it found, except that one with a spread carrier has to be 0.7 eV lower to count, and one with a carrier trapped elsewhere 0.5 eV. Charges that weren't tried can be lower, as the film itself can trap further carriers. A bond is any contact within 0.45 Å of the covalent radii's sum that no third atom bridges at over 80°. Formation energies have the Fermi level at the method's own valence edge, and exchange atoms with fcc Cu. They leave out what the glass itself gained, where undoing the defect shows a gain. If the Cu held all the change, its formal valence would be the charge. An atom's spin or share is that in its Voronoi cell.", "charges_tried": ["+3", "+2", "+1", "0", "−1"], "site": "3 of 6", "place_angstrom": [11.16, 0.93, 4.98], "the_host_cells_atoms_by_number_of_bonds_in_r2scan": {"Nb": {"5": 15, "6": 15}, "O": {"1": 1, "2": 58, "3": 16}}, "structure_before_relaxing_made_from_the_r2scan_host": {"lattice_angstrom": [[11.75, 0.633, -0.668], [0.645, 11.845, -0.125], [-0.666, -0.126, 11.288]], "positions_angstrom": {"Nb1": [1.03, 0.92, 2.02], "Nb2": [6.25, 6.37, 5.54], "Nb3": [9.47, 6.59, 7.51], "Nb4": [0.09, 5.66, 10.86], "Nb5": [8.67, 11.7, 2.58], "Nb6": [3.38, 1.25, 7.48], "Nb7": [7.67, 9.99, 5.07], "Nb8": [6.0, 10.78, 8.37], "Nb9": [1.45, 8.86, 9.73], "Nb10": [4.15, 7.57, 7.63], "Nb11": [0.58, 3.43, 3.97], "Nb12": [4.41, 10.89, 3.3], "Nb13": [10.33, 3.9, 0.17], "Nb14": [7.87, 1.0, 9.8], "Nb15": [3.02, 8.23, 1.45], "Nb16": [5.35, 5.57, 0.38], "Nb17": [8.55, 8.78, 1.17], "Nb18": [7.04, 7.08, 9.2], "Nb19": [11.42, 10.81, 0.43], "Nb20": [7.35, 1.25, 6.17], "Nb21": [3.65, 2.7, 1.83], "Nb22": [4.13, 3.24, 5.2], "Nb23": [2.99, 4.23, 8.83], "Nb24": [11.64, 7.61, 2.38], "Nb25": [9.48, 4.25, 5.51], "Nb26": [8.15, 5.89, 2.36], "Nb27": [5.71, 0.15, 0.56], "Nb28": [2.42, 10.56, 6.39], "Nb29": [11.21, 9.23, 5.81], "Nb30": [0.96, 0.78, 9.57], "O31": [3.59, 1.39, 5.61], "O32": [8.13, 5.75, 6.13], "O33": [9.82, 11.8, 10.52], "O34": [11.18, 2.21, 0.68], "O35": [1.4, 8.02, 2.43], "O36": [2.39, 2.18, 9.06], "O37": [2.99, 0.69, 2.69], "O38": [10.12, 4.75, 7.2], "O39": [0.55, 10.19, 6.32], "O40": [8.37, 9.8, 3.23], "O41": [4.38, 6.92, 1.26], "O42": [5.96, 10.76, 4.26], "O43": [0.61, 1.54, 3.81], "O44": [8.98, 5.08, 0.81], "O45": [5.41, 10.92, 1.61], "O46": [3.13, 9.54, 0.25], "O47": [1.53, 0.48, 7.44], "O48": [7.92, 1.45, 7.94], "O49": [4.5, 1.59, 0.55], "O50": [10.93, 4.51, 10.37], "O51": [11.27, 4.06, 4.86], "O52": [7.1, 8.36, 5.47], "O53": [9.52, 9.92, 5.86], "O54": [7.16, 11.25, 6.5], "O55": [5.01, 0.95, 8.31], "O56": [6.58, 4.9, 1.52], "O57": [6.75, 6.25, 3.79], "O58": [10.7, 7.01, 9.0], "O59": [3.63, 3.28, 7.21], "O60": [3.09, 8.11, 9.21], "O61": [2.89, 8.8, 6.75], "O62": [5.62, 6.55, 10.44], "O63": [-0.64, 1.27, 9.3], "O64": [8.01, 10.63, 0.9], "O65": [1.81, 2.95, 2.11], "O66": [8.24, 7.96, 7.9], "O67": [11.47, 8.71, 4.04], "O68": [10.56, 7.38, 6.26], "O69": [1.22, 10.91, 1.94], "O70": [9.6, 7.29, 2.31], "O71": [5.97, 2.27, 5.8], "O72": [6.38, 1.14, 10.79], "O73": [8.73, 2.6, 5.62], "O74": [1.8, 1.0, 0.18], "O75": [5.57, 8.88, 8.31], "O76": [5.22, 10.97, 10.11], "O77": [4.25, 11.04, 7.22], "O78": [11.06, 4.28, 2.01], "O79": [1.36, 7.1, 11.11], "O80": [8.55, 2.7, 10.36], "O81": [10.53, 9.32, 1.21], "O82": [6.77, 1.03, 2.1], "O83": [4.68, 2.9, 3.36], "O84": [1.67, 10.66, 9.24], "O85": [4.66, 7.4, 5.75], "O86": [0.39, 8.4, 8.26], "O87": [2.94, 10.87, 4.67], "O88": [5.23, 4.76, 5.5], "O89": [3.89, 9.15, 2.89], "O90": [11.77, 6.78, 0.6], "O91": [7.25, 7.58, 1.66], "O92": [7.82, 8.21, 10.68], "O93": [10.33, 11.96, 1.94], "O94": [0.59, 5.56, 3.88], "O95": [3.26, 5.87, 7.88], "O96": [4.34, 4.32, 10.01], "O97": [5.9, 6.48, 7.7], "O98": [8.22, 5.74, 9.12], "O99": [8.58, 12.06, 4.48], "O100": [3.9, 4.32, 1.0], "O101": [2.45, 3.8, 4.68], "O102": [8.96, 4.92, 3.73], "O103": [1.45, 4.71, 9.76], "O104": [7.69, 11.03, 9.02], "O105": [-0.15, 9.23, 11.01], "Cu106": [11.16, 0.93, 4.98]}}, "gap_in_hse06_ev": 4.45, "gap_in_r2scan_ev": 3.34, "levels": [{"charges": "+3/+2", "above_valence_edge_in_hse06_ev": 0.89, "below_conduction_edge_in_hse06_ev": 3.56, "above_valence_edge_in_r2scan_ev": 0.41, "notes_on_hse06": ["Here the spin changes on the atoms beside the Cu, and hardly on the Cu itself."]}, {"charges": "+2/+1", "above_valence_edge_in_hse06_ev": 2.17, "below_conduction_edge_in_hse06_ev": 2.28, "above_valence_edge_in_r2scan_ev": 1.54}, {"charges": "+1/0", "above_valence_edge_in_hse06_ev": 4.03, "below_conduction_edge_in_hse06_ev": 0.41, "above_valence_edge_in_r2scan_ev": 3.18, "notes_on_hse06": ["Here a carrier lies mainly on the film's atoms beyond the defect's first neighbours at charge 0, in a trap that the film has anyway or that the defect made."]}, {"charges": "0/−1", "above_valence_edge_in_hse06_ev": 4.01, "below_conduction_edge_in_hse06_ev": 0.44, "above_valence_edge_in_r2scan_ev": 3.25, "notes_on_hse06": ["Here a carrier lies mainly on the film's atoms beyond the defect's first neighbours at charge 0 and −1, in a trap that the film has anyway or that the defect made."]}, {"charges": "+1/−1", "above_valence_edge_in_hse06_ev": 4.02, "below_conduction_edge_in_hse06_ev": 0.43, "above_valence_edge_in_r2scan_ev": 3.21, "notes_on_hse06": ["Here a carrier lies mainly on the film's atoms beyond the defect's first neighbours at charge −1, in a trap that the film has anyway or that the defect made."]}], "vertical_levels": [{"from_charge": "+3", "to_charge": "+2", "above_valence_edge_in_hse06_ev": 2.52, "below_conduction_edge_in_hse06_ev": 1.92}, {"from_charge": "+2", "to_charge": "+1", "above_valence_edge_in_hse06_ev": 3.55, "below_conduction_edge_in_hse06_ev": 0.89}, {"from_charge": "+1", "to_charge": "+2", "above_valence_edge_in_hse06_ev": 0.8, "below_conduction_edge_in_hse06_ev": 3.64}], "states_in_hse06": [{"charge": "+3", "unpaired_electrons": 2, "carriers": "on or beside the defect", "lowest_of_the_charges_tried_at_fermi_levels": "below 0.89 eV", "formation_energy_in_r2scan_ev": -3.66, "correction_included_in_hse06_ev": 0.82, "bonds_of_the_added_Cu": "O at 1.92, O at 1.99, O at 2.04, O at 2.10 Å", "atoms_with_most_spin": [{"atom": "O43", "spin": 0.96, "from_the_added_atom_angstrom": 1.9, "bonds": "Cu at 1.92, Nb at 2.25, Nb at 2.39 Å"}, {"atom": "Cu106", "spin": 0.77}], "other_minima": [{"uncorrected_energy_over_this_in_hse06_ev": 0.29, "unpaired_electrons": 0}], "unpaired_electrons_tried_in_either_method": [0, 2], "starts": {"HSE06": 2, "r²SCAN": 21}, "largest_force_ev_per_angstrom": 0.024, "relaxed_positions_of_atoms_that_moved_over_0.15_angstrom": {"Nb1": [1.17, 0.92, 1.59], "Nb5": [8.83, 11.64, 2.7], "Nb7": [7.53, 10.03, 5.13], "Nb8": [5.86, 10.82, 8.64], "Nb9": [1.37, 8.81, 9.57], "Nb11": [0.64, 3.59, 3.8], "Nb12": [4.28, 10.91, 3.4], "Nb15": [2.95, 8.3, 1.26], "Nb21": [3.67, 2.84, 2.25], "Nb22": [4.31, 3.23, 5.25], "Nb25": [9.6, 4.17, 5.42], "Nb27": [5.77, 0.37, 0.8], "Nb28": [2.39, 10.47, 6.57], "Nb29": [11.11, 9.21, 5.68], "Nb30": [0.91, 0.72, 9.26], "O31": [3.73, 1.34, 5.61], "O33": [9.57, 11.82, 10.94], "O34": [11.28, 2.18, 0.47], "O35": [1.33, 8.09, 2.27], "O37": [2.83, 0.7, 2.78], "O38": [10.24, 4.77, 7.03], "O39": [0.48, 10.24, 5.99], "O41": [4.29, 7.0, 1.07], "O42": [5.72, 10.56, 4.48], "O43": [0.48, 1.2, 3.71], "O45": [5.53, 11.18, 1.93], "O46": [3.03, 9.58, 0.03], "O47": [1.48, 0.59, 7.26], "O49": [4.53, 1.75, 0.93], "O51": [11.38, 3.92, 4.68], "O60": [2.94, 8.06, 9.1], "O63": [-0.69, 1.23, 9.15], "O65": [1.71, 2.83, 2.04], "O68": [10.42, 7.43, 6.14], "O71": [6.04, 2.36, 6.08], "O72": [6.24, 1.28, 10.73], "O74": [1.9, 0.74, -0.11], "O75": [5.44, 8.94, 8.39], "O76": [5.23, 11.05, 10.38], "O78": [11.04, 4.07, 1.99], "O79": [1.21, 7.2, 10.98], "O82": [7.14, 1.1, 2.02], "O83": [5.02, 2.73, 3.55], "O84": [1.67, 10.59, 8.79], "O86": [0.31, 8.44, 8.07], "O87": [2.68, 10.93, 4.74], "O89": [3.74, 9.3, 2.72], "O93": [10.66, 11.79, 2.64], "O94": [0.65, 5.49, 3.75], "O95": [3.39, 5.8, 8.01], "O96": [4.19, 4.22, 10.22], "O99": [8.37, 12.11, 4.47], "O100": [3.93, 4.4, 1.42], "O101": [2.7, 3.54, 4.23], "O105": [-0.27, 9.38, 10.8], "Cu106": [11.76, 0.14, 3.8]}}, {"charge": "+2", "unpaired_electrons": 1, "carriers": "on or beside the defect", "lowest_of_the_charges_tried_at_fermi_levels": "above 0.89 eV and below 2.17 eV", "formation_energy_in_r2scan_ev": -3.25, "correction_included_in_hse06_ev": 0.49, "bonds_of_the_added_Cu": "O at 1.93, O at 2.00, O at 2.02, O at 2.23 Å", "atoms_with_most_spin": [{"atom": "Cu106", "spin": 0.78}], "other_minima": [{"uncorrected_energy_over_this_in_hse06_ev": 0.24, "unpaired_electrons": 1}], "unpaired_electrons_tried_in_either_method": [1], "starts": {"HSE06": 3, "r²SCAN": 16}, "largest_force_ev_per_angstrom": 0.018, "relaxed_positions_of_atoms_that_moved_over_0.15_angstrom": {"Nb1": [1.15, 0.91, 1.66], "Nb5": [8.82, 11.67, 2.71], "Nb8": [5.91, 10.83, 8.59], "Nb9": [1.4, 8.83, 9.59], "Nb11": [0.59, 3.24, 3.84], "Nb15": [2.97, 8.27, 1.29], "Nb21": [3.69, 2.78, 2.19], "Nb27": [5.8, 0.32, 0.76], "Nb28": [2.42, 10.5, 6.53], "Nb30": [0.93, 0.73, 9.32], "O33": [9.59, 11.84, 10.94], "O34": [11.28, 2.2, 0.47], "O38": [10.21, 4.8, 7.06], "O39": [0.5, 10.31, 5.97], "O41": [4.32, 6.98, 1.1], "O42": [5.76, 10.59, 4.45], "O43": [0.51, 1.33, 3.72], "O45": [5.59, 11.14, 1.89], "O46": [3.0, 9.57, 0.06], "O47": [1.48, 0.59, 7.3], "O49": [4.57, 1.72, 0.89], "O51": [11.31, 3.9, 4.74], "O64": [8.11, 10.65, 1.01], "O65": [1.75, 2.8, 1.97], "O68": [10.41, 7.48, 6.16], "O71": [6.0, 2.38, 6.09], "O72": [6.27, 1.29, 10.72], "O74": [1.87, 0.7, -0.05], "O76": [5.27, 11.04, 10.34], "O79": [1.24, 7.18, 10.99], "O82": [7.15, 1.11, 2.0], "O83": [5.0, 2.73, 3.55], "O84": [1.7, 10.6, 8.85], "O86": [0.34, 8.48, 8.07], "O87": [2.74, 10.94, 4.73], "O89": [3.78, 9.3, 2.71], "O93": [10.63, 11.88, 2.69], "O94": [0.62, 5.43, 3.79], "O95": [3.37, 5.82, 7.99], "O96": [4.2, 4.24, 10.18], "O99": [8.33, 12.13, 4.48], "O100": [3.96, 4.36, 1.38], "O101": [2.64, 3.52, 4.24], "O105": [-0.27, 9.37, 10.8], "Cu106": [11.72, 0.28, 3.81]}}, {"charge": "+1", "unpaired_electrons": 0, "carriers": "on or beside the defect", "lowest_of_the_charges_tried_at_fermi_levels": "above 2.17 eV and below 4.02 eV", "formation_energy_in_r2scan_ev": -1.72, "correction_included_in_hse06_ev": 0.21, "bonds_of_the_added_Cu": "O at 1.91, O at 1.94 Å", "unpaired_electrons_tried_in_either_method": [0, 2], "starts": {"HSE06": 1, "r²SCAN": 14}, "largest_force_ev_per_angstrom": 0.037, "relaxed_positions_of_atoms_that_moved_over_0.15_angstrom": {"O39": [0.57, 10.36, 6.08], "O43": [0.52, 1.42, 3.85], "O68": [10.5, 7.52, 6.25], "O86": [0.37, 8.55, 8.17], "O87": [3.08, 10.79, 4.68], "Cu106": [11.68, 0.62, 4.29]}}, {"charge": "0", "unpaired_electrons": 1, "carriers": "some trapped elsewhere in the film", "formation_energy_in_r2scan_ev": 1.46, "bonds_of_the_added_Cu": "O at 1.89, O at 1.94 Å", "atoms_with_most_spin": [{"atom": "Nb1", "spin": 0.44, "from_the_added_atom_angstrom": 3.5, "bonds": "O at 1.90, O at 1.93, O at 1.99, O at 2.06, O at 2.09, O at 2.17 Å"}, {"atom": "Nb21", "spin": 0.14, "from_the_added_atom_angstrom": 5.5, "bonds": "O at 1.82, O at 1.84, O at 1.89, O at 1.91, O at 2.29 Å"}], "other_minima": [{"uncorrected_energy_over_this_in_hse06_ev": 0.06, "unpaired_electrons": 1}], "unpaired_electrons_tried_in_either_method": [1], "starts": {"HSE06": 2, "r²SCAN": 14}, "largest_force_ev_per_angstrom": 0.011, "relaxed_positions_of_atoms_that_moved_over_0.15_angstrom": {"Nb1": [1.16, 0.96, 1.88], "O39": [0.56, 10.34, 6.09], "O43": [0.5, 1.42, 3.89], "O68": [10.47, 7.51, 6.23], "O74": [1.73, 0.88, 0.04], "O86": [0.37, 8.5, 8.16], "O87": [3.09, 10.76, 4.69], "Cu106": [11.68, 0.6, 4.29]}}, {"charge": "−1", "unpaired_electrons": 0, "carriers": "some trapped elsewhere in the film", "lowest_of_the_charges_tried_at_fermi_levels": "above 4.02 eV", "formation_energy_in_r2scan_ev": 4.71, "correction_included_in_hse06_ev": -0.15, "bonds_of_the_added_Cu": "O at 1.89, O at 1.94 Å", "trapped_pairs": [{"what": "a pair of electrons", "mainly_on": [{"atom": "Nb1", "share": 0.29, "from_the_added_atom_angstrom": 3.5, "bonds": "O at 1.94, O at 1.98, O at 2.04, O at 2.06, O at 2.08, O at 2.16 Å"}, {"atom": "Nb21", "share": 0.24, "from_the_added_atom_angstrom": 5.4, "bonds": "O at 1.89, O at 1.90, O at 1.92, O at 1.94, O at 2.20 Å"}]}], "other_minima": [{"uncorrected_energy_over_this_in_hse06_ev": 0.14, "unpaired_electrons": 2}], "unpaired_electrons_tried_in_either_method": [0, 2], "starts": {"HSE06": 4, "r²SCAN": 17}, "largest_force_ev_per_angstrom": 0.03, "relaxed_positions_of_atoms_that_moved_over_0.15_angstrom": {"Nb1": [1.26, 1.07, 1.9], "Nb12": [4.51, 10.74, 3.22], "Nb16": [5.31, 5.42, 0.46], "Nb21": [3.6, 2.49, 1.89], "Nb30": [0.87, 0.8, 9.42], "O37": [3.04, 0.55, 2.76], "O39": [0.58, 10.35, 6.09], "O41": [4.31, 6.8, 1.19], "O43": [0.51, 1.44, 3.9], "O49": [4.44, 1.43, 0.51], "O62": [5.68, 6.39, 10.53], "O63": [-0.71, 1.29, 9.1], "O65": [1.8, 3.03, 2.3], "O68": [10.46, 7.52, 6.25], "O74": [1.67, 0.93, 0.02], "O83": [4.57, 2.76, 3.49], "O87": [3.11, 10.72, 4.67], "O89": [3.95, 9.02, 2.8], "O100": [4.0, 4.12, 1.0], "Cu106": [11.7, 0.62, 4.29]}}], "notes_on_the_results": {"warnings": ["A later check found that this learned potential's quench tends to leave Nb₂O₅ too open. We haven't tested how that affects the defects."]}}